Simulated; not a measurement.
{"formula": "FeSb2", "space_group": "Pnnm", "property": "surface energy and work function", "of": {"face": "(0 1 0)", "terminations": ["Sb, with Fe at 0.95 Å beneath it as cut", "Sb, with Fe at 0.90 Å beneath it as cut"]}, "method": {"name": "r²SCAN on a slab", "program": "dft"}, "notes": ["The cut breaks 10.3 Fe–Sb (2.55 to 2.64 Å) bonds per nm², for the two new faces together.", "The slab's two sides differ, so its energy and stress are their means, and any pair of numbers is in the order of the terminations.", "The slab is bare and stoichiometric. A learned potential (PET-OMat) chose its cut and starting positions, from which r²SCAN relaxed it, with its middle held.", "The values leave out spin–orbit coupling.", "The remaining notes are on the crystal's structure and ground state.", "r²SCAN puts the magnetic metals Cr, Fe and Co too low in energy beside many of their compounds, so one that has been made can seem unstable, most of all where that element is among its competing phases.", "r²SCAN can give a metal moments that are too large, or that the real one lacks, and can choose the wrong order."], "caution": "Some of these results are doubtful; see the notes after them.", "structure": {"cell": {"a": 5.68, "b": 6.536, "c": 3.415}, "sites": [["Fe", "2a", 0, 0, 0], ["Sb", "4g", 0.1966, 0.3583, 0]], "relaxed_in": "r²SCAN", "starting_structure": "a measured one from the Crystallography Open Database", "slab": {"atoms": 12, "thickness_A": 13.1, "surface_cell": {"a": 3.41, "b": 5.68, "gamma": 90.0}}}, "values": {"mean_surface_energy_J_per_m2": null, "work_function_eV": null}, "ground_state": {"method": "r²SCAN", "program": "dft", "energy_above_hull_meV_per_atom": 74, "magnetic_order": "ferrimagnetic"}, "notes_on_the_results": {"notes": ["The slab, or the cell that it's set against, may not have kept the crystal's state of spins and orbitals. So its figures are unreliable, and none is given as a value.", "The remaining notes are on the crystal's structure and ground state.", "Its cell's c ends 7% longer than in the measured structure from which it began, which is beyond the usual error.", "In its magnetic order, a distortion strains the crystal by up to 0.4% and shifts atoms by up to 0.04 Å, which is averaged out in the structure that is given."], "on_the_method": {"known_error": "None applies, since it gives no value."}}, "run_times": {"this_property": ["The learned potential PET-OMat, first guess at the structure, which DFT may not use (6 atoms): 8 s on 4 vCPUs (AMD EPYC).", "The learned potential PET-OMat, screening and relaxations of candidate slabs, 3 runs (at most 96 atoms): from 25 s (1 face) to 4.0 min (13 faces) on 16 vCPUs (AMD EPYC), summing to 5.1 min.", "r²SCAN relaxation in a fixed cell, 3 runs (spin-polarised, cell with vacuum): from 77 s (12 atoms, 77 k-points, 6 steps) to 4.5 min (24 atoms, 36 k-points, 9 steps) on 16 vCPUs (AMD EPYC), summing to 7.5 min.", "r²SCAN single point, 6 runs (spin-polarised): from 30 s (6 atoms, 1,600 k-points) to 2.1 min (12 atoms, 160 k-points, cell with vacuum) on 16 vCPUs (AMD EPYC), summing to 7.0 min.", "Together these used 5.2 vCPU-hours.", "These runs were for 3 cuts of its faces together."]}}